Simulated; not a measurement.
{"formula": "Cs2UNp2S6", "space_group": "C2/m", "property": "refractive index and optical absorption", "method": {"name": "r²SCAN+rVV10 by independent particles, moved to HSE06's gap, without excitons, local fields, phonons or spin–orbit coupling", "program": "dft", "known_error": "We have no test on magnets, and in our tests on 54 other crystals with direct gaps over 1.2 eV, it missed the refractive index measured below the gap by 3% on average."}, "notes": ["Spin–orbit coupling, which is left out, splits a partly filled f shell, and may change the gap and this spectrum markedly.", "The onsets share the error of HSE06's gap. We have no test on such magnets, and in our tests on four magnetic dioxides of actinides HSE06 missed the measured gap by 0.3 eV on average.", "Coordinates of k are in the reciprocal axes of the conventional cell.", "The remaining notes are on the crystal's structure and ground state.", "A partly filled 5f shell has several states in r²SCAN, and a calculation can end in one that is up to 0.1 eV per atom above the lowest, with another gap and another ranking of the magnetic orders.", "The ground state's moments on uranium and neptunium are the spins alone, without the orbital moments that spin–orbit coupling brings. The real moments on uranium and neptunium, and their order, may be quite different, or they may vanish.", "r²SCAN puts the filled 5f levels of uranium and neptunium too high and the empty ones too low, so the real gap may be much wider than r²SCAN's.", "r²SCAN+rVV10 can choose the wrong magnetic order, or give one to a crystal that really has none."], "caution": "The crystal's structure or ground state is in some doubt; see the notes after the results.", "values": {"refractive_index_at_long_wavelengths": 2.41, "electronic_permittivity": 5.78, "refractive_index_at_589_nm": 2.36, "refractive_index_at_589_nm_by_polarisation": {"at 3° from b": 2.37, "perpendicular to the ab plane": 2.13, "at 4° from a": 2.87}, "birefringence_at_long_wavelengths": 0.575, "birefringence_at_589_nm": 0.744, "abbe_number": null, "onset_of_direct_absorption_at_1_per_μm_eV": 1.78, "onset_above_band_gap_eV": 0.27, "onset_of_direct_absorption_at_10_per_μm_eV": 1.87, "direct_absorption_at_589_nm_per_μm": 23, "efficiency_of_an_ideal_solar_cell_0.5_μm_thick_by_direct_absorption_percent": 22.7}, "structure": {"cell": {"a": 7.111, "b": 12.307, "c": 8.484, "beta": 106.33}, "sites": [["Cs", "4g", 0, 0.1683, 0], ["U", "2c", 0, 0, 0.5], ["Np", "4h", 0, 0.3337, 0.5], ["S", "4i", 0.2635, 0, 0.3209], ["S", "8j", 0.223, 0.1642, 0.6795]], "relaxed_in": "r²SCAN+rVV10", "starting_structure": "a calculated one from the Alexandria database"}, "ground_state": {"method": "r²SCAN+rVV10", "program": "dft", "energy_above_hull_meV_per_atom": 2, "magnetic_order": "ferromagnetic", "kind_of_order_is_decided_in_this_method": false}, "notes_on_the_results": {"notes": ["Every transition is moved up by 1.30 eV, which makes the least direct gap 1.73 eV, as in HSE06. The band gap in HSE06 is 1.51 eV, and without phonons nothing is absorbed between the two.", "The transition across r²SCAN+rVV10's least direct gap, at the zone-boundary point k = (0, 1, 0), is forbidden or nearly so: its Kane energy 2|p|²/m is under 0.01 eV. The first transition at that point whose mean Kane energy is 1 eV or more lies 2.98 eV higher.", "Some polarisation reaches 1 per μm at 1.77 eV, and at 2.40 eV all of them do, a spread of 0.63 eV. The first polarisation lies along a and the last perpendicular to the ab plane, 88° apart.", "Up to 9 eV, the mean ε₂, smoothed by 0.1 eV, has peaks of 6.0 at 2.0 eV and 4.8 at 5.7 eV.", "Light of 589 nm lies above the direct gap, so the index there is the real part of a complex one, which we haven't tested and which can change fast with the wavelength. The mean index doesn't rise from 656 nm to 486, where it is 3.63 and 2.18, so it has no Abbe number.", "Sunlight (AM1.5G) offers 28.6 mA/cm² above the band gap of 1.51 eV, of which a film 500 nm thick on a mirror, with no reflection at its front, absorbs 20.4 by direct transitions. With only the radiative loss of a perfect absorber with that gap, a film's efficiency would be 22.7%. That is as uncertain as the absorption near the edge.", "The shift exceeds the gap that it corrects, so the strength of the absorption near the edge is uncertain. Where that absorption is strong, the index is uncertain too, even at long wavelengths. In a magnet one shift for all transitions is crude, and those within an ion's own shell, which colour many such crystals, are missing. Its magnetic order, with its orbitals, has less symmetry than the given structure, and so adds to any difference between polarisations. Domains, or warmth, would average that part out. With uranium and Np, spin–orbit coupling could lower the edge by anything from almost nothing to about 1.2 eV, and no value from this spectrum is corrected for that. If p, d or f levels of uranium and Np form a band edge, spin–orbit coupling mixes them, which can brighten a weak or forbidden transition, though not one that parity forbids, and can shrink the spread between polarisations. r²SCAN+rVV10 misplaces the f levels of uranium and Np, so the transitions from or to them are unreliable.", "The remaining notes are on the crystal's structure and ground state.", "The magnetic order is undecided, since an order that lay near or below parallel spins in rougher runs has no final run on this structure.", "A distortion to a lower symmetry strains the crystal by up to 0.2% and shifts atoms by up to 0.01 Å, which is averaged out in the structure that is given."]}, "run_times": {"this_property": ["HSE06 single point with band energies, with its SCF unconverged, 2 runs (11 atoms, 3×3×3 k-mesh, bands at 10 k-points, spin-polarised): 86 to 98 s each on 16 vCPUs (Intel Xeon).", "PBEsol+U single point, 2 runs (11 atoms, 8 k-points, spin-polarised): 27 s to 3.5 min each on 4 vCPUs (Intel Xeon).", "PBEsol+U search for the lowest filling of the orbitals (11 atoms, 8 k-points, spin-polarised, light settings): 5.2 min on 4 vCPUs (Intel Xeon).", "HSE06 single point with band energies (11 atoms, 3×3×3 k-mesh, bands at 10 k-points, spin-polarised): 29 min on 16 vCPUs (Intel Xeon).", "r²SCAN+rVV10 single point with independent-particle optics, with its SCF unconverged, 2 runs (11 atoms, 140 k-points, 98 empty bands, spin-polarised): 5.4 to 11 min each on 16 vCPUs (Intel Xeon).", "r²SCAN+rVV10 single point with independent-particle optics (11 atoms, 140 k-points, 98 empty bands, k·p interpolation between the k-points, spin-polarised): 23 min on 32 vCPUs (Intel Xeon).", "r²SCAN+rVV10 single point with independent-particle optics (11 atoms, 140 k-points, 1 k-point for the optics, 51 empty bands, spin-polarised): 16 min on 16 vCPUs (Intel Xeon).", "Together these used 30 vCPU-hours."]}}